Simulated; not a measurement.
{"formula": "TiCoSi", "space_group": "Pnma", "property": "surface energy and work function", "of": {"face": "(0 0 1)", "termination": "Ti, with Si at 0.53 Å beneath it as cut"}, "method": {"name": "r²SCAN on a slab", "program": "dft", "known_error": "In our r²SCAN tests on four faces of Fe and Ni, work functions were 0.25 to 1.0 eV too low, and Fe's mean surface energy matched measurement; other magnets' are untested."}, "notes": ["The slab was started in the crystal's magnetic order, and no other was tried at the face.", "The surface stress is rough: in our test on one face of a metal, it went from 0.8 to 1.9 N/m with the mesh and the thickness.", "The moments are sizes, for each element's outermost atoms, however deep those lie. Each is within a sphere whose radius is about 0.4 of its atom's shortest bond, so a change in that bond at the face changes the value by that alone.", "The cut breaks 26.5 Ti–Co (2.66 to 2.69 Å), 17.7 Ti–Si (2.63 Å), 8.8 Co–Si (2.33 Å) and 8.8 Ti–Ti (3.13 Å) bonds per nm², for the two new faces together.", "The slab is bare and stoichiometric. A learned potential (PET-OMat) chose its cut and starting positions, from which r²SCAN relaxed it. A reconstruction may have been missed, and no other thickness was tried.", "The remaining notes are on the crystal's structure and ground state.", "r²SCAN can give a metal moments that are too large, or that the real one lacks, and can choose the wrong order."], "caution": "The crystal's structure or ground state is in some doubt; see the notes after the results.", "values": {"surface_energy_J_per_m2": 2.9, "work_function_eV": 3.57, "tensile_surface_stress_averaged_over_directions_N_per_m": 0.9, "outer_atoms_move_out_from_slab_middle_A": {"Ti": -0.26}, "moment_within_spheres_of_topmost_atoms_μB": {"Co": 1.16}, "their_moment_within_spheres_in_the_crystal_μB": {"Co": 0.67}}, "structure": {"cell": {"a": 6.064, "b": 3.732, "c": 6.822}, "sites": [["Ti", "4c", 0.0109, 0.25, 0.1922], ["Co", "4c", 0.1498, 0.25, 0.5626], ["Si", "4c", 0.276, 0.25, 0.8856]], "relaxed_in": "r²SCAN", "starting_structure": "a calculated one from the Materials Project", "slab": {"atoms": 24, "thickness_A": 13.6, "surface_cell": {"a": 3.73, "b": 6.06, "gamma": 90.0}}}, "ground_state": {"method": "r²SCAN", "program": "dft", "energy_above_hull_meV_per_atom": 0, "magnetic_order": "ferromagnetic"}, "notes_on_the_results": {"notes": ["Another cut of this face gives 2.73 J/m².", "The remaining notes are on the crystal's structure and ground state.", "Learned potentials relaxed some other structures of this formula and put them higher, and DFT didn't calculate them, so one may still be lower."]}, "run_times": {"this_property": ["The learned potential PET-OMat, first guess at the structure, which DFT may not use (12 atoms): 10 s on 4 vCPUs (AMD EPYC).", "The learned potential PET-OMat, screening and relaxations of candidate slabs, 3 runs (at most 96 atoms): from 42 s (1 face) to 3.2 min (13 faces) on 16 vCPUs, summing to 4.8 min.", "r²SCAN relaxation in a fixed cell (36 atoms, 40 k-points, spin-polarised, cell with vacuum, 6 steps): 8 s on one H100 GPU.", "r²SCAN relaxation in a fixed cell, 4 runs (spin-polarised, cell with vacuum): from 69 s (24 atoms, 60 k-points, 6 steps) to 4.5 min (48 atoms, 30 k-points, 8 steps) on 16 vCPUs (AMD EPYC), summing to 9.1 min.", "r²SCAN single point, 2 runs (spin-polarised): 4 s (12 atoms, 1,350 k-points) and 7 s (36 atoms, 90 k-points, cell with vacuum) on one H100 GPU.", "r²SCAN single point, 6 runs (spin-polarised): from 33 s (12 atoms, 1,350 k-points) to 4.5 min (48 atoms, 60 k-points, cell with vacuum) on 16 vCPUs (AMD EPYC), summing to 11 min.", "r²SCAN single point (12 atoms, 1,320 k-points, spin-polarised): 2.7 min on 4 vCPUs (Intel Xeon Platinum 8488C).", "Together these used 6.7 vCPU-hours and 20 s of an H100.", "These runs were for 5 cuts of its faces together."]}}